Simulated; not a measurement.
{"formula": "ScCoPdAl", "space_group": "F-43m", "property": "altermagnetism and spin splitting", "method": {"name": "r²SCAN", "program": "dft", "known_error": "Its classing of a given order agreed with a second analysis for all 137 antiferromagnets in our tests, so it is as sure as the calculated order and structure."}, "notes": ["The remaining notes are on the crystal's structure and ground state.", "r²SCAN puts the magnetic metals Cr, Fe and Co too low in energy beside many of their compounds, so one that has been made can seem unstable, most of all where that element is among its competing phases.", "r²SCAN can give a metal moments that are too large, or that the real one lacks, and can choose the wrong order."], "structure": {"cell": {"a": 6.199}, "sites": [["Sc", "4a", 0, 0, 0], ["Co", "4c", 0.25, 0.25, 0.25], ["Pd", "4d", 0.75, 0.75, 0.75], ["Al", "4b", 0.5, 0.5, 0.5]], "relaxed_in": "r²SCAN", "starting_structure": "a calculated one from the Open Quantum Materials Database"}, "values": {"is_altermagnet": false, "largest_spin_moment_within_a_sphere_μB": 1.49}, "ground_state": {"method": "r²SCAN", "program": "dft", "energy_above_hull_meV_per_atom": 24, "magnetic_order": "antiferromagnetic"}, "notes_on_the_results": {"notes": ["In the calculated order, spins are opposed in 2/3 of the Co–Co pairs at 4.38 Å and in none at 6.20 Å. The real crystal's pattern can be another.", "It isn't an altermagnet, since a translation takes one spin's atoms to the other's, which makes the two spins' bands the same at every k-point. None of the orders that were searched is one."]}}